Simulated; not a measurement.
{"formula": "Pb3Mn3(TeO6)(PO4)2", "space_group": "P321", "property": "magnetic ground state among collinear orders", "method": {"name": "r²SCAN+U (U = 1.7 eV on Mn)", "program": "dft", "known_error": "On oxides and halides with a U in our tests, it told rightly whether a magnet has a net moment or is an antiferromagnet in 158 of 184, missed measured ordered moments by 0.3 μB on average, and gave an order to 10 of 11 that really have none. Its competing phases and elements may have used one too. Put on one zero, their energies agreed within 0.13 meV per atom in nine of ten, but about one magnetic run in fifty ended in another state."}, "notes": ["The moments are spins alone, and a site's is that within a sphere whose radius is about 0.4 of its atom's shortest bond.", "A label such as O2 counts that element's sites, in the structure's order.", "The values with spin–orbit coupling rest on a further run, with no atom moved and the spins started along c. All the others leave it out.", "In our tests on oxides, the gap in r²SCAN with a U missed measured ones by 0.5 eV on average, and was about as often too wide as too narrow.", "With spin–orbit coupling a gap in r²SCAN+U is usually too narrow, so it needn't be nearer the real one than the gap without."], "caution": "Some of these results are doubtful; see the notes after them.", "structure": {"cell": {"a": 8.538, "c": 5.342}, "sites": [["Pb", "3e", 0.3981, 0, 0], ["Mn", "3f", 0.7471, 0, 0.5], ["P", "2d", "1/3", "2/3", 0.439], ["Te", "1a", 0, 0, 0], ["O", "2d", "1/3", "2/3", 0.7243], ["O", "6g", 0.0874, 0.2125, 0.7933], ["O", "6g", 0.2121, 0.7379, 0.329]], "relaxed_in": "r²SCAN+U (U = 1.7 eV on Mn)", "starting_structure": "a calculated one from the Materials Project"}, "values": {"magnetic_order": "ferrimagnetic", "kind_of_order_is_decided_in_this_method": false, "net_moment_μB_per_formula_unit": 5.0, "magnetisation_T": 0.17, "site_moments_μB": {"Mn": [4.06, -4.06], "O2": [0.03, -0.02]}, "with_spin_orbit": {"sizes_of_spin_moments_μB": {"Mn": 4.06}, "net_spin_moment_μB_per_formula_unit": 5.0}, "without_it_on_the_same_k_points": {"sizes_of_spin_moments_μB": {"Mn": 4.06}, "net_spin_moment_μB_per_formula_unit": 5.0}, "list_of_orders": [{"order": "spins opposed in none of the Mn–Mn pairs at 3.74 Å, all at 5.34 Å and 2/3 at 5.62 Å", "energy_meV_per_magnetic_atom": -3.5}, {"order": "the ground state's order (spins opposed in 2/3 of the Mn–Mn pairs at 3.74 Å, none at 5.34 Å and 2/3 at 5.62 Å)", "energy_meV_per_magnetic_atom": -2.8}, {"order": "spins opposed in none of the Mn–Mn pairs at 3.74 Å, all at 5.34 Å and none at 5.62 Å", "energy_meV_per_magnetic_atom": -2.7}, {"order": "spins opposed in 2/3 of the Mn–Mn pairs at 3.74 Å, none at 5.34 Å and 1/3 at 5.62 Å", "energy_meV_per_magnetic_atom": -2.4}, {"order": "parallel spins", "energy_meV_per_magnetic_atom": 0}]}, "ground_state": {"method": "r²SCAN+U", "program": "dft", "energy_above_hull_meV_per_atom": 5}, "notes_on_the_results": {"notes": ["By their coarse meshes of k-points, the list's energies can be several meV off.", "The magnetic order is undecided, since the lowest states are too close to rank with confidence. One of them has opposed spins and no net moment, and the values are for another. Spins are opposed in 2/3 of the Mn–Mn pairs at 3.74 Å and in none at 5.34 Å.", "No state is clearly lower than this one, of those found from eight collinear starts. The list's distances and energies, per Mn, are from rougher runs with fewer k-points, on the structure relaxed from parallel spins. With the full k-points, and relaxed only where that promised a gain, this state lies 2.8 meV per Mn below parallel spins. Relaxing this order promised next to no gain, so its structure is the one to which the parallel start relaxed. The gap depends on the order: in r²SCAN+U and on the same k-points, another state, with opposed spins and no net moment, has a gap that is 0.08 eV wider. The list leaves out further states, from −2.3 up."]}}